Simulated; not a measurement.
{"formula": "Gd4Ru6O19", "space_group": "I23", "property": "electric field gradients and quadrupole couplings", "method": {"name": "r²SCAN", "program": "dft", "known_error": "In our tests on 74 crystals, none a known magnet or with a U, 83 quadrupole couplings lay typically 10% from the measured ones, but small ones can be far off, and in four salts with nearly degenerate d orbitals Fe's Mössbauer splittings were mostly 1.6 to 3 times too large."}, "notes": ["The gradients are for atoms at rest. Vzz is the tensor's principal value of largest size. A coupling is the size of eQVzz/h, for the isotope's tabulated quadrupole moment Q (Stone, IAEA, INDC(NDS)-0833, 2021). A site's number counts its element's sites in the structure's order.", "Spin–orbit coupling is left out, which can move the gradients at and beside Gd. In our tests it moved some heavy elements' by next to nothing, and Bi's in Bi₂Se₃ by over half.", "The gradient at Gd is less sure than the known error says: in our tests on three metals, Gd's was 0.4 to 1.6 times the measured one.", "The gradients are those of the magnetic state, whose order, uneven filling of the orbitals or slight distortion can give a site a gradient or an asymmetry that the structure's symmetry forbids. Where it makes a site's atoms differ, the largest is given. An NQR line leaves out the hyperfine field of that order, which would split it.", "The remaining notes are on the crystal's structure and ground state.", "Without a U, r²SCAN can turn an insulating oxide or halide with moments into a metal.", "r²SCAN can give a metal moments that are too large, or that the real one lacks, and can choose the wrong order."], "caution": "Some of these results are doubtful; see the notes after them.", "values": {"sites": {"Gd": {"Vzz_1e21_V_per_m2": 2.22, "asymmetry": 0.0, "isotope": "155Gd", "quadrupole_coupling_size_MHz": 68.1, "highest_NQR_line_MHz": 34.1}, "Ru": {"Vzz_1e21_V_per_m2": -11.9, "asymmetry": 0.35, "isotope": "101Ru", "quadrupole_coupling_size_MHz": 132, "highest_NQR_line_MHz": 38.8}, "O1": {"Vzz_1e21_V_per_m2": 0.0}, "O2": {"Vzz_1e21_V_per_m2": -9.32, "asymmetry": 0.13, "Vzz_axis": "along ⟨100⟩", "isotope": "17O", "quadrupole_coupling_size_MHz": 5.77, "highest_NQR_line_MHz": 1.73}, "O3": {"Vzz_1e21_V_per_m2": 6.8, "asymmetry": 0.68, "Vzz_axis": "at 24° to its shortest bond (to Ru)", "isotope": "17O", "quadrupole_coupling_size_MHz": 4.21, "highest_NQR_line_MHz": 1.17}}}, "structure": {"cell": {"a": 8.782}, "sites": [["Gd", "8c", 0.1578, 0.1578, 0.1578], ["Ru", "12e", 0.3627, 0.5, 0], ["O", "2a", 0, 0, 0], ["O", "12d", 0.3202, 0, 0], ["O", "24f", -0.0398, 0.3367, 0.2823]], "relaxed_in": "r²SCAN", "starting_structure": "a guess, made by putting other elements into another crystal's structure, and relaxing or resizing it with learned potentials"}, "ground_state": {"method": "r²SCAN", "program": "dft", "energy_above_hull_meV_per_atom": 80, "magnetic_order": "ferromagnetic", "kind_of_order_is_decided_in_this_method": false}, "notes_on_the_results": {"notes": ["By Löwdin's projections, O2's p orbital along the axis of Vzz holds 1.77 electrons, and the two across it 1.55 each on average; O3's p orbital along the axis of Vzz holds 1.51 electrons, and the two across it 1.69 each on average. These counts move charge from anions to cations, so they compare only between sites with like neighbours, and to about 0.03 electron. In our tests such counts followed large changes of a gradient, but not always those of about 10%.", "At Gd and Ru, a coarser mesh of k-points may change the gradient by up to a quarter, or by 0.04 × 10²¹ V/m² where it is small.", "The remaining notes are on the crystal's structure and ground state.", "The crystal's relaxation moved far from the starting structure.", "The magnetic order is undecided, since the lowest states are too close to rank with confidence.", "The ground state leaves out spin–orbit coupling, which is strong on Ru, and can change or remove the moments, and with them the order and any gap."]}, "run_times": {"this_property": ["r²SCAN single point with electric field gradients, 2 runs (29 atoms, spin-polarised): 3.2 min (180 k-points) and 4.9 min (288 k-points) on 16 vCPUs (AMD EPYC).", "r²SCAN single point (29 atoms, 256 k-points, spin-polarised): 4.3 min on 16 vCPUs (AMD EPYC).", "Together these used 3.3 vCPU-hours."]}}